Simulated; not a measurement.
{"formula": "Rb2SrI2Cl2", "space_group": "I4/mmm", "property": "effective masses", "method": {"name": "r²SCAN+rVV10 without spin–orbit coupling or phonons, as the bare bands' conductivity masses, averaged over each edge's carriers at 300 K", "program": "The DFT code and BoltzTraP2 26.3.1", "known_error": "We have no test on bands as narrow as its holes', whose masses depend strongly on the functional, and whose real carriers often hop as small polarons, while in our tests the electrons' masses of 12 semiconductors were 8% off HSE06's."}, "notes": ["A carrier's mass is the harmonic mean over directions.", "The distance to the next band is the least at one k-point, among the states within 0.1 eV of the edge.", "Spin–orbit coupling on its heavy atoms can change the masses markedly.", "Spin–orbit coupling splits a degenerate valence top, and can make the holes' density-of-states mass lighter.", "The remaining notes are on the crystal's structure and ground state.", "The gap of a halide in r²SCAN+rVV10 is typically 25 to 35% too narrow, by our tests.", "With spin–orbit coupling a gap in r²SCAN+rVV10 is usually too narrow, so it needn't be nearer the real one than the gap without."], "structure": {"cell": {"a": 5.556, "c": 18.566}, "sites": [["Rb", "4e", 0, 0, 0.3681], ["Sr", "2a", 0, 0, 0], ["I", "4e", 0, 0, 0.1735], ["Cl", "4c", 0, 0.5, 0]], "relaxed_in": "r²SCAN+rVV10", "starting_structure": "a calculated one from the Alexandria database"}, "values": {"electron_mass_mₑ": 0.37, "electron_masses_by_direction_mₑ": {"in the ab plane": 0.37, "along c": 0.39}, "electron_density_of_states_mass_mₑ": 0.37, "effective_density_of_conduction_states_at_300_K_per_cm3": 5.5e+18, "conduction_bottom_at": "Γ", "distance_to_the_next_conduction_band_eV": 0.59, "hole_mass_mₑ": 3.7, "hole_masses_by_direction_mₑ": {"in the ab plane": 3.3, "along c": 4.8}, "hole_density_of_states_mass_mₑ": 5.2, "effective_density_of_valence_states_at_300_K_per_cm3": 2.9e+20, "valence_top_at": "Γ", "distance_to_the_next_valence_band_eV": 0.0}, "ground_state": {"method": "r²SCAN+rVV10", "program": "dft", "energy_above_hull_meV_per_atom": 45, "magnetic_order": "none"}, "notes_on_the_results": {"notes": ["Two bands meet at the valence top, to within 5 meV."]}, "run_times": {"this_property": ["r²SCAN+rVV10 single point with band energies, 3 runs (7 atoms, 32 k-points): from 8 s (bands at 16 k-points) to 16 s (bands at 69 k-points) on 4 vCPUs (Intel Xeon), summing to 34 s.", "r²SCAN+rVV10 single point with band energies, 3 runs (7 atoms, 32 k-points): from 8 s to 23 s (both of those: bands at 320 k-points) on 16 vCPUs (Intel Xeon), summing to 49 s.", "BoltzTraP2, band interpolation and Boltzmann transport (7 atoms, 6 bands, 226 irreducible k-points): 10 s on 4 vCPUs (AMD EPYC).", "Together these used 16 vCPU-minutes."]}}